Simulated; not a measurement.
{"title": "First ligand exchange, on aminated monoclinic HfO₂(001), with 3.8 bridging NH₂ and 3.8 bridging OH per nm²: ZnEt₂ binds at N–H and loses Et as C₂H₆", "sort": "first ligand exchange", "process": "Steps of this sort occur in a precursor's half-cycle of atomic layer deposition. These molecules and this surface are one of many combinations that were calculated for comparison, and need not be a working process.", "equation": "N–H* + ZnEt₂ → N–ZnEt* + C₂H₆", "notation": "A star marks what is bound to the surface. Et is ethyl.", "surface": "aminated monoclinic HfO₂(001), with 3.8 bridging NH₂ and 3.8 bridging OH per nm²", "molecules": ["ZnEt₂, diethylzinc (DEZ)", "C₂H₆, ethane"], "series": [{"series": "on several surfaces: ZnEt₂ binds at X–H and loses Et as C₂H₆", "what_changes": "the surface", "here": "aminated monoclinic HfO₂(001), with 3.8 bridging NH₂ and 3.8 bridging OH per nm²"}], "method": {"slab": "The slab was cut from the bulk crystal, with 4 trilayers, of which the lowest is held. NH₃ was split on it, at places that were sought with the learned potential PET-MAD and ranked in r²SCAN+rVV10. Its back has the same ending, which is held too. The cell has r²SCAN+rVV10's own lattice constants. For this record DFT relaxed all but the 40 held atoms of the slab's 128 (Hf₃₂N₈H₂₄O₆₄), in a periodic cell of 10.18 by 10.37 Å at 90° (1.06 nm²) that is 30 Å high. Any DFT that went into making the slab beforehand, as for its lattice constants, was done in our DFT code, another plane-wave PAW code.", "dft": "Plane-wave PAW DFT in VASP 6.6.1, with a cutoff of 500 eV, the Γ point alone, Gaussian smearing of 0.01 eV and a dipole correction. Each gas is one molecule in a box, at the same cutoff. The PAW datasets are VASP's C_GW_new, H_GW, Hf_sv_GW, N_GW_new, O_GW_new and Zn_GW, whose projectors are applied in real space on slabs. Structures were converged on r²SCAN+rVV10's own forces, to 0.03 eV/Å unless a doubt says otherwise, by our optimiser, in which a learned potential only chooses the next point. Each energy is then a single point from a fresh start, with its total moment held at a whole number. Where a closed shell on a slab had orbitals that polarise easily, or a narrow gap, a start with opposed moments was tried too, and a triplet if that won, if the gap was narrow or, in r²SCAN+rVV10, if one atom had filled and empty levels close together. A molecule with a small gap was tried at other total moments. Other methods began from r²SCAN+rVV10's moments, and on a slab kept an open shell's total. The lowest state is given, and that search can miss a lower one. The values in HSE06-D3(BJ), rev-vdW-DF2 and RPBE are such single points on r²SCAN+rVV10's structures, and not those methods' own minima or saddles. RPBE has no dispersion term, so can put a state that dispersion binds, as it does a large adsorbed molecule, far too high. Short launches in RPBE start each run, seed its spins, and print the charges of r²SCAN+rVV10's orbitals, which they then hold still. Their energies and forces, of which VASP can warn, aren't used.", "search": "Paths were searched with the potential PET-MAD (PET-MAD-S 1.6, learned from r²SCAN without spin), with D3(BJ) added. From 2 choices of reacting atoms it relaxed 224 poses with the bonds half made, tried to climb from 32 of them to saddles, and drove the bonds from 20 other starts, and found 52 paths, repeats included. A second learned potential made 165 further searches for saddles and relaxed 200 poses of the adsorbed gas. The path that is given began as the second potential's proposal. 6 of the lowest paths were then tried in DFT. The record gives one that runs downhill from the gas if there is one, and otherwise the lowest, preferring those without side reactions. Each saddle has a negative curvature in DFT, and was followed down on both sides. A lower path, or another reaction altogether, may exist. Any barrier between the gas and the path's start wasn't searched for in DFT.", "zero_point_terms": "They are harmonic, from the vibrations of 20 atoms at and around the reacting bonds, with all the others held. Each is for r²SCAN+rVV10's own states, and needn't suit a method whose value is between others. DFT's are from central differences of 0.03 Å, which soften the turning of an X–H, so that a free H₂'s or HF's reads up to about 200i cm⁻¹. "}, "known_errors": ["This sort of step missed our check against measurements. Against 4 measured apparent activation energies, of silanes with silica's OH and of water with Al–CH₃, with zero-point terms added, r²SCAN+rVV10 was off by 0.27 eV on average (31% of their mean size), and too low in 2. On the same structures the error was 0.26 eV (30%) in HSE06-D3(BJ), 0.28 eV (33%) in rev-vdW-DF2, 0.48 eV (56%) in RPBE. Of 5 differences over 0.3 eV between those cases, r²SCAN+rVV10 had the right sign in 3, and was off by 0.45 eV (55%) on average. One reference was measured in supercritical CO₂, and one is our slope through two measured rates. No barrier of a metal precursor, or on a nitride, was checked. As a rough test of energies, one molecule's ligand exchanges in r²SCAN+rVV10 released this share of a whole cycle's measured heat, which includes the film's condensation: 72% for Al₂O₃. These checks, and any counts of repeated searches, are from calculations in our DFT code, another code. On our DFT code's structures for 81 cases, VASP's barriers and energies differed from that code's by a mean 0.016 eV in r²SCAN+rVV10 (1.4% of their mean size), by 0.009 eV or less in HSE06-D3(BJ) and RPBE (under 1%), and by 0.031 eV in rev-vdW-DF2 (3%). In the 38 quickest of 64 cases that were repeated whole, r²SCAN+rVV10's values differed by a median 0.013 eV (1%). But three of those searches ended with another path or site, and had values up to fourfold, or 1.5 eV, apart.", "In 97 random steps of this kind, searched with one potential, a second search with twice the tries found a path more than 0.1 eV lower, or one with no barrier, in 16, where barriers averaged 0.9 eV. Three slower ones hadn't ended, and neither search can find a mechanism that wasn't among its routes.", "In our DFT code, a finer k-mesh moved barriers and reaction energies by under 0.01 eV on average (under 1%), and by 0.17 eV at most.", "Energies are electronic ones, extrapolated to no smearing, with no zero-point, thermal or entropy terms and no spin–orbit coupling. They hold for this slab and coverage, and the slab's size wasn't varied for this case."], "reacting_bonds": {"site_and_mechanism": "at an NH₂ bonded to two Hf, with that group's own hydrogen", "bonds_to_form": ["H126–C131", "Zn129–N117"], "bonds_to_break": ["N117–H126", "Zn129–C131"]}, "outcome": "One saddle was found on the path.", "values": [{"quantity": "barrier", "definition": "The energy of the saddle less that of the adsorbed complex. The path itself starts 0.11 eV above the latter, and no barrier between those two was calculated.", "eV": {"r²SCAN+rVV10": 1.46, "HSE06-D3(BJ)": 1.48, "rev-vdW-DF2": 1.4, "RPBE": 1.27}, "agreement": "The slab's 3 methods with dispersion span 0.08 eV, or 5% of r²SCAN+rVV10's value.", "zero_point_term_to_add_eV": {"r²SCAN+rVV10": -0.14}}, {"quantity": "saddle's energy from the gas", "definition": "The energy of the saddle less that of the reactants apart. It's negative where the saddle lies below the gas's level.", "eV": {"r²SCAN+rVV10": 0.31, "HSE06-D3(BJ)": 0.3, "rev-vdW-DF2": 0.58, "RPBE": 1.86}, "agreement": "The slab's 3 methods with dispersion agree on the sign, and span 0.28 eV, or 90% of r²SCAN+rVV10's value. RPBE, without dispersion, has the same sign as r²SCAN+rVV10.", "zero_point_term_to_add_eV": {"r²SCAN+rVV10": -0.11}}, {"quantity": "reverse barrier", "definition": "The energy of the saddle less that of the path's end.", "eV": {"r²SCAN+rVV10": 1.51, "HSE06-D3(BJ)": 1.56, "rev-vdW-DF2": 1.54, "RPBE": 1.9}, "agreement": "The slab's 3 methods with dispersion span 0.05 eV, or 3% of r²SCAN+rVV10's value.", "zero_point_term_to_add_eV": {"r²SCAN+rVV10": -0.14}}, {"quantity": "largest rise", "definition": "Each method's own largest rise from one state to a later one, between the reactants and the products, among the states that it calculated. In r²SCAN+rVV10 it's from the adsorbed complex to the saddle.", "eV": {"r²SCAN+rVV10": 1.46, "HSE06-D3(BJ)": 1.48, "rev-vdW-DF2": 1.4, "RPBE": 1.86}, "agreement": "The slab's 3 methods with dispersion span 0.08 eV, or 5% of r²SCAN+rVV10's value.", "zero_point_term_to_add_eV": {"r²SCAN+rVV10": -0.14}}, {"quantity": "adsorption energy", "definition": "The energy of the adsorbed complex less that of the reactants apart. It's negative where the gas binds, before it reacts. Only places near the reacting sites were searched.", "eV": {"r²SCAN+rVV10": -1.15, "HSE06-D3(BJ)": -1.18, "rev-vdW-DF2": -0.82, "RPBE": 0.59}, "agreement": "The slab's 3 methods with dispersion agree on the sign, and span 0.36 eV, or 31% of r²SCAN+rVV10's value. RPBE, without dispersion, has the opposite sign to r²SCAN+rVV10.", "zero_point_term_to_add_eV": {"r²SCAN+rVV10": 0.03}}, {"quantity": "reaction energy", "definition": "The energy of the products apart less that of the reactants apart. It's negative where the step releases energy. The surface after was relaxed from this path's end, and may not be in its lowest form.", "eV": {"r²SCAN+rVV10": -1.04, "HSE06-D3(BJ)": -1.08, "rev-vdW-DF2": -0.85, "RPBE": -0.39}, "agreement": "The slab's 3 methods with dispersion agree on the sign, and span 0.23 eV, or 22% of r²SCAN+rVV10's value. RPBE, without dispersion, has the same sign as r²SCAN+rVV10.", "zero_point_term_to_add_eV": {"r²SCAN+rVV10": -0.01}}, {"quantity": "reaction energy to the lowest product found", "definition": "The same equation's energy, to the lowest product of a separate search over sites and conformers, which a learned potential proposed and DFT relaxed. No path to that product was calculated. This case's series take this value. Its route or site, before it relaxed: with the Zn set on one N and one O of the face's, in a search over the places beside its anchor. In it N117 is bonded to H126, Zn129, Hf101 and Hf98; Zn129 is bonded to N117, C131 and O115. It's the lower of the two in r²SCAN+rVV10, but in RPBE the product of the plain reaction energy lies lower.", "eV": {"r²SCAN+rVV10": -1.19, "HSE06-D3(BJ)": -1.23, "rev-vdW-DF2": -0.95, "RPBE": -0.25}, "agreement": "The slab's 3 methods with dispersion agree on the sign, and span 0.28 eV, or 24% of r²SCAN+rVV10's value. RPBE, without dispersion, has the same sign as r²SCAN+rVV10."}, {"quantity": "reaction energy before anything leaves", "definition": "The energy of the path's end less that of the reactants apart.", "eV": {"r²SCAN+rVV10": -1.21, "HSE06-D3(BJ)": -1.26, "rev-vdW-DF2": -0.96, "RPBE": -0.04}, "agreement": "The slab's 3 methods with dispersion agree on the sign, and span 0.30 eV, or 25% of r²SCAN+rVV10's value. RPBE, without dispersion, has the same sign as r²SCAN+rVV10.", "zero_point_term_to_add_eV": {"r²SCAN+rVV10": 0.02}}, {"quantity": "desorption energy of what leaves", "definition": "The energy of the products apart less that of the path's end. It includes the surface's relaxation afterwards, and no barrier to it was searched for.", "eV": {"r²SCAN+rVV10": 0.17, "HSE06-D3(BJ)": 0.18, "rev-vdW-DF2": 0.11, "RPBE": -0.35}, "agreement": "The slab's 3 methods with dispersion agree on the sign, and span 0.07 eV, or 41% of r²SCAN+rVV10's value. RPBE, without dispersion, has the opposite sign to r²SCAN+rVV10.", "zero_point_term_to_add_eV": {"r²SCAN+rVV10": -0.03}}], "rate_constants": {"about": "log₁₀ of rates in s⁻¹ over one saddle at one site, by harmonic transition-state theory. Each takes its method's energies, and r²SCAN+rVV10's quantum vibrations of the atoms that the zero-point terms cover, with those under 50 cm⁻¹ raised to that. The spread is that of the methods with dispersion. It isn't the whole error, since tunnelling, other paths, anharmonic motion and the other atoms' entropy are left out. None is given where a barrier is too low for the theory, or from a molecule that the method binds by under 3kT. They haven't been checked against measurements, and aren't rates of growth or etching.", "tables": [{"of": "From the gas over the saddle. It's for a free site and an ideal gas at 1 Torr, and holds while adsorbed molecules mostly desorb again. None is given where they would mostly fill the site.", "rates": [{"celsius": 100, "log10_per_second": {"r²SCAN+rVV10": null, "HSE06-D3(BJ)": null, "rev-vdW-DF2": -6.0, "RPBE": -23.3}}, {"celsius": 200, "log10_per_second": {"r²SCAN+rVV10": -1.6, "HSE06-D3(BJ)": -1.6, "rev-vdW-DF2": -4.5, "RPBE": -18.2}, "spread_in_decades": 2.9}, {"celsius": 300, "log10_per_second": {"r²SCAN+rVV10": -1.1, "HSE06-D3(BJ)": -1.1, "rev-vdW-DF2": -3.5, "RPBE": -14.8}, "spread_in_decades": 2.4}, {"celsius": 400, "log10_per_second": {"r²SCAN+rVV10": -0.8, "HSE06-D3(BJ)": -0.7, "rev-vdW-DF2": -2.8, "RPBE": -12.4}, "spread_in_decades": 2.1}]}, {"of": "From the adsorbed complex over the saddle. The molecule can desorb instead, so this doesn't rank gases by how readily they react.", "rates": [{"celsius": 100, "log10_per_second": {"r²SCAN+rVV10": -4.4, "HSE06-D3(BJ)": -4.7, "rev-vdW-DF2": -3.6, "RPBE": null}, "spread_in_decades": 1.1}, {"celsius": 200, "log10_per_second": {"r²SCAN+rVV10": -0.6, "HSE06-D3(BJ)": -0.8, "rev-vdW-DF2": 0.1, "RPBE": null}, "spread_in_decades": 0.9}, {"celsius": 300, "log10_per_second": {"r²SCAN+rVV10": 1.9, "HSE06-D3(BJ)": 1.7, "rev-vdW-DF2": 2.5, "RPBE": null}, "spread_in_decades": 0.8}, {"celsius": 400, "log10_per_second": {"r²SCAN+rVV10": 3.7, "HSE06-D3(BJ)": 3.5, "rev-vdW-DF2": 4.2, "RPBE": null}, "spread_in_decades": 0.7}]}, {"of": "Backwards from the path's end over the saddle. The molecule can desorb instead, so this doesn't rank gases by how readily they react.", "rates": [{"celsius": 100, "log10_per_second": {"r²SCAN+rVV10": -6.7, "HSE06-D3(BJ)": -7.3, "rev-vdW-DF2": null, "RPBE": null}}, {"celsius": 200, "log10_per_second": {"r²SCAN+rVV10": -2.8, "HSE06-D3(BJ)": -3.2, "rev-vdW-DF2": null, "RPBE": null}}]}]}, "notes": ["HSE06-D3(BJ)'s exact exchange is on VASP's coarser grid (PRECFOCK = Fast). "], "states": {"about": "All of these are r²SCAN+rVV10's, unless a key names another method. An atom's number is its place in the cell, and a bonded neighbour is any atom within about 1.3 times the sum of the covalent radii, which at a saddle can be a mere contact. Energies count from the surface before the step, with any arriving gas far away. An imaginary wavenumber is from DFT's curvature along a direction that the optimiser's model gave, so its size is roughly a lower limit. Stiff vibrations are the harmonic ones above 1300 cm⁻¹, of the atoms around the reacting bonds alone. A slab's gap and edges are those of the whole thin slab at its k-points, surface states and underside included, so they aren't the material's own. Where a molecule has no bound empty level, its LUMO is a state of its box. The dipole is the whole cell's, and is positive where its positive end is on top. Bader's charges are from VASP's smooth valence density, in basins that critic2 found, and in tests lay up to 0.23 e from those of our DFT code (about 6% of Si's, and 10% of H's). ", "in_order": [{"state": "the surface before the step", "is": "a minimum", "lengths_Å": {"N117–H126": 1.01}, "stiff_vibrations_per_cm": [1555, 3476, 3558], "bonded_neighbours_Å": {"N117": "H121 1.01, H126 1.01, Hf101 2.20, Hf98 2.30", "H126": "N117 1.01"}, "bader_charges_e": {"N117": -1.43, "H126": 0.43}, "gap_eV": {"r²SCAN+rVV10": 4.23, "HSE06-D3(BJ)": 5.33}, "band_edges_from_the_vacuum_eV": {"r²SCAN+rVV10": {"highest_filled": -6.02, "lowest_empty": -1.79}, "HSE06-D3(BJ)": {"highest_filled": -6.71, "lowest_empty": -1.38}}, "dipole_e_Å": -0.01}, {"state": "the arriving gas", "is": "a molecule of ZnC₄H₁₀", "lengths_Å": {"Zn129–C131": 1.93}, "bonded_neighbours_Å": {"Zn129": "C131 1.93, C138 1.93", "C131": "H135 1.10, H136 1.10, C130 1.53, Zn129 1.93"}, "bader_charges_e": {"Zn129": 0.74, "C131": -0.27}, "homo_lumo_gap_eV": {"r²SCAN+rVV10": 5.14, "HSE06-D3(BJ)": 5.56}}, {"state": "the adsorbed complex", "is": "a minimum off the path, the lowest that was found with the gas whole, which may lie at another site", "energy_eV": -1.15, "lengths_Å": {"Zn129–C131": 1.96, "Zn129–O114": 2.18, "Zn129–Hf101": 3.27}, "bonded_neighbours_Å": {"Hf101": "O114 2.01, O89 2.05, O95 2.06, O107 2.12, O88 2.20, N117 2.21", "O114": "Hf101 2.01, Hf97 2.05, Zn129 2.18", "Zn129": "C131 1.96, C138 1.97, O114 2.18", "C131": "H136 1.10, H135 1.10, C130 1.53, Zn129 1.96"}, "bader_charges_e": {"Hf101": 2.59, "O114": -1.28, "Zn129": 0.83, "C131": -0.29, "sum over the atoms from the gas": -0.03}, "gap_eV": {"r²SCAN+rVV10": 3.32, "HSE06-D3(BJ)": 4.21}, "dipole_e_Å": -0.22, "other_bonds_since_the_reactants": "O114–Zn129 formed"}, {"state": "the path's start", "is": "a minimum", "energy_eV": -1.04, "lengths_Å": {"H126–C131": 3.0, "Zn129–N117": 3.03, "N117–H126": 1.02, "Zn129–C131": 1.96}, "other_bonds_since_the_reactants": "O114–Zn129 formed"}, {"state": "the saddle", "is": "a saddle", "energy_eV": 0.31, "lengths_Å": {"H126–C131": 1.4, "Zn129–N117": 2.28, "N117–H126": 1.41, "Zn129–C131": 2.19}, "angles_deg": {"N117–H126–C131": 178, "Zn129–C131–H126": 53, "H126–N117–Zn129": 50, "C131–Zn129–N117": 78}, "imaginary_wavenumber_per_cm": 1363, "bonded_neighbours_Å": {"N117": "H121 1.02, Hf101 2.16, Hf98 2.28, Zn129 2.28", "H126": "C131 1.40, Zn129 1.76", "Zn129": "H126 1.76, C138 1.96, C131 2.19, O114 2.05, N117 2.28", "C131": "H136 1.10, H135 1.10, H126 1.40, C130 1.53, Zn129 2.19"}, "bader_charges_e": {"N117": -1.47, "H126": 0.3, "Zn129": 0.94, "C131": -0.26}, "gap_eV": {"r²SCAN+rVV10": 3.37, "HSE06-D3(BJ)": 4.29}, "dipole_e_Å": -0.05, "other_bonds_since_the_reactants": "O114–Zn129 formed"}, {"state": "the path's end", "is": "a minimum", "energy_eV": -1.21, "lengths_Å": {"H126–C131": 1.1, "Zn129–N117": 1.89, "N117–H126": 4.1, "Zn129–C131": 3.6}, "bonded_neighbours_Å": {"N117": "H121 1.02, Zn129 1.89, Hf101 2.17, Hf98 2.28", "H126": "C131 1.10", "Zn129": "N117 1.89, C138 1.93, O114 2.25", "C131": "H136 1.09, H135 1.09, H126 1.10, C130 1.52"}, "bader_charges_e": {"N117": -1.51, "H126": -0.08, "Zn129": 0.91, "C131": 0.12}, "gap_eV": {"r²SCAN+rVV10": 3.94, "HSE06-D3(BJ)": 4.89}, "dipole_e_Å": -0.13, "other_bonds_since_the_reactants": "O114–Zn129 formed"}, {"state": "the surface after the step", "is": "a minimum", "lengths_Å": {"Zn129–N117": 1.88}, "bonded_neighbours_Å": {"N117": "H121 1.02, Zn129 1.88, Hf101 2.16, Hf98 2.27", "Zn129": "N117 1.88, C138 1.93, O114 2.30"}, "bader_charges_e": {"N117": -1.51, "Zn129": 0.93}, "gap_eV": {"r²SCAN+rVV10": 3.9, "HSE06-D3(BJ)": 4.86}, "band_edges_from_the_vacuum_eV": {"r²SCAN+rVV10": {"highest_filled": -5.96, "lowest_empty": -2.06}, "HSE06-D3(BJ)": {"highest_filled": -6.52, "lowest_empty": -1.66}}, "dipole_e_Å": -0.16, "other_bonds_since_the_reactants": "O114–Zn129 formed"}, {"state": "the leaving gas", "is": "a molecule of C₂H₆", "lengths_Å": {"H126–C131": 1.09}, "bonded_neighbours_Å": {"H126": "C131 1.09", "C131": "H126 1.09, H135 1.09, H136 1.09, C130 1.52"}, "bader_charges_e": {"H126": -0.01, "C131": 0.11}, "homo_lumo_gap_eV": {"r²SCAN+rVV10": 8.34, "HSE06-D3(BJ)": 8.75}}]}, "structures": {"about": "Positions in Å of the reacting groups and the atoms that hold them, with the vacuum along +z. The slab is periodic in its plane, so two bonded atoms may be printed a cell apart. The minima and saddles are r²SCAN+rVV10's.", "the path's start": "Hf98 6.76 7.94 15.96; Hf101 8.84 10.58 16.24; O114 7.34 11.58 17.12; N117 8.05 9.00 17.55; H121 8.74 8.31 17.85; H126 7.46 9.16 18.36; Zn129 7.71 11.48 19.25; C130 5.49 9.76 20.23; C131 5.86 11.21 19.87; H132 4.45 9.67 20.58; H133 5.58 9.09 19.36; H134 6.13 9.36 21.01; H135 5.66 11.85 20.74; H136 5.19 11.57 19.08; C137 10.49 10.61 19.96; C138 9.67 11.71 19.27; H139 10.20 10.50 21.01; H140 10.34 9.64 19.48; H141 11.57 10.83 19.94; H142 9.87 12.67 19.78; H143 10.10 11.87 18.27", "the saddle": "Hf98 6.79 7.96 15.98; Hf101 8.85 10.53 16.20; O114 7.36 11.59 17.15; N117 8.01 9.07 17.55; H121 8.64 8.35 17.91; H126 7.12 9.37 18.61; Zn129 8.00 10.86 18.96; C130 5.86 8.24 19.82; C131 6.26 9.72 19.65; H132 5.00 8.12 20.49; H133 5.60 7.79 18.86; H134 6.69 7.65 20.22; H135 6.51 10.11 20.65; H136 5.41 10.30 19.29; C137 10.58 10.46 20.24; C138 9.70 11.56 19.64; H139 10.13 10.04 21.14; H140 10.72 9.64 19.54; H141 11.57 10.84 20.52; H142 9.52 12.36 20.37; H143 10.24 12.04 18.81", "the path's end": "Hf98 6.78 7.97 16.01; Hf101 8.86 10.54 16.17; O114 7.40 11.57 17.15; N117 8.06 9.06 17.55; H121 8.68 8.32 17.85; H126 5.28 11.69 19.02; Zn129 7.74 10.28 18.95; C130 4.60 10.14 20.39; C131 4.43 11.48 19.69; H132 3.71 9.88 20.96; H133 4.78 9.33 19.68; H134 5.44 10.16 21.09; H135 4.38 12.31 20.40; H136 3.52 11.50 19.09; C137 8.29 10.44 21.84; C138 7.94 11.27 20.60; H139 7.52 9.71 22.08; H140 9.22 9.88 21.70; H141 8.43 11.07 22.73; H142 7.03 11.86 20.78; H143 8.73 12.01 20.41"}, "run_times": ["search for the step's paths with the learned potential PET-MAD and D3(BJ) (143 atoms): 4,085 s on 16 vCPUs (AMD EPYC).", "first guesses at the step's saddles with the learned potential PET-MAD and D3(BJ) (143 atoms): 568 s on 16 vCPUs (AMD EPYC).", "searches for saddles and their ends with a learned potential, and not DFT, 3 runs (143 atoms): 42 to 172 s each on one shared H100.", "turning groups about their bonds, with no energies: 3 s on 4 vCPUs (Intel Xeon).", "relaxations with a learned potential, and not DFT, 2 runs (135 to 143 atoms): 34 to 66 s each on one shared H100.", "checks of the proposed structures with the learned potential PET-MAD and D3(BJ), 2 runs (143 atoms): 40 to 387 s each on 8 vCPUs (AMD EPYC).", "r²SCAN+rVV10 relaxation in VASP, with the learned potential PET-MAD choosing the steps, 11 runs (128 to 143 atoms): 579 to 1,937 s each on 32 vCPUs (AMD EPYC, Intel Xeon).", "r²SCAN+rVV10 single point in VASP, after a rough start in RPBE, 14 runs (128 to 143 atoms): 318 to 1,065 s each on 32 vCPUs (AMD EPYC, Intel Xeon).", "r²SCAN+rVV10 relaxation of a molecule in VASP, with the learned potential PET-MAD choosing the steps, 5 runs (8 to 15 atoms): 127 to 7,446 s each on 8 vCPUs (AMD EPYC).", "r²SCAN+rVV10 single point of a molecule in VASP, after a rough start in RPBE, 3 runs (8 to 15 atoms): 129 to 295 s each on 8 vCPUs (AMD EPYC).", "r²SCAN+rVV10 search for saddles and their ends in VASP, with the learned potential PET-MAD choosing the steps (143 atoms): 9,975 s on 32 vCPUs (AMD EPYC).", "search for the lowest product with the learned potential PET-MAD and D3(BJ) (143 atoms): 617 s on 16 vCPUs (Intel Xeon).", "relaxations with the learned potential PET-MAD and D3(BJ) (135 atoms): 101 s on 16 vCPUs (Intel Xeon).", "rev-vdW-DF2 single point in VASP, after a rough start in RPBE, 6 runs (128 to 143 atoms): 369 to 563 s each on 16 vCPUs (AMD EPYC).", "RPBE single point in VASP, after a rough start in RPBE, 6 runs (128 to 143 atoms): 263 to 394 s each on 16 vCPUs (AMD EPYC).", "HSE06-D3(BJ) single point in VASP, after a rough start in RPBE, 6 runs (128 to 143 atoms): 585 to 3,498 s each on 32 vCPUs (AMD EPYC, Intel Xeon).", "rev-vdW-DF2 single point of a molecule in VASP, after a rough start in RPBE, 2 runs (8 to 15 atoms): 39 to 184 s each on 8 vCPUs (AMD EPYC, Intel Xeon).", "RPBE single point of a molecule in VASP, after a rough start in RPBE, 2 runs (8 to 15 atoms): 20 to 129 s each on 8 vCPUs (AMD EPYC, Intel Xeon).", "HSE06-D3(BJ) single point of a molecule in VASP, after a rough start in RPBE, 2 runs (8 to 15 atoms): 24 to 168 s each on 8 vCPUs (AMD EPYC, Intel Xeon).", "r²SCAN+rVV10 force constants by finite differences in VASP, 5 runs (128 to 143 atoms): 8,011 to 21,246 s each on 32 vCPUs (AMD EPYC, Intel Xeon).", "r²SCAN+rVV10 force constants by finite differences in VASP, 2 runs (8 to 15 atoms): 1,238 to 8,311 s each on 8 vCPUs (AMD EPYC, Intel Xeon)."]}